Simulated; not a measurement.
{"formula": "Co3PdAl4", "space_group": "P4/mmm", "property": "magnetic ground state among collinear orders", "method": {"name": "r²SCAN", "program": "dft", "known_error": "On metals of V to Ni other than oxides and halides in our tests, it told rightly whether a magnet has a net moment or is an antiferromagnet in 82 of 96, made strong magnets' net moments 14% too large on average, and gave moments to 13 of 22 that have no magnetic order. Its competing phases and elements may have used any of our builds. Put on one zero, their energies agreed within 0.13 meV per atom in nine of ten, but about one magnetic run in fifty ended in another state."}, "notes": ["The moments are spins alone, and a site's is that within a sphere whose radius is about 0.4 of its atom's shortest bond.", "A label such as Co1 counts that element's sites, in the structure's order.", "r²SCAN puts the magnetic metals Cr, Fe and Co too low in energy beside many of their compounds, so one that has been made can seem unstable, most of all where that element is among its competing phases.", "Plain r²SCAN's moments in the antiferromagnetic metals that we tested were about right where the measured ones are large, but 1 to 2 μB too high where those are about 2 μB or less. Plain r²SCAN also gives moments, small or large, to many metals that have no magnetic order."], "caution": "Some of these results are doubtful; see the notes after them.", "values": {"magnetic_order": "antiferromagnetic", "kind_of_order_is_decided_in_this_method": true, "net_moment_μB_per_formula_unit": 0.0, "site_moments_μB": {"Co1": [0.7, -0.7], "Co2": [0.85, -0.85], "Pd": [0.04, -0.04]}, "list_of_orders": [{"order": "the ground state's order (spins opposed in none of the Co1–Co2 pairs at 2.85 Å, half of the Co1–Co1 pairs at 2.88 Å and none of the Co2–Co2 pairs at 6.05 Å)", "energy_meV_per_magnetic_atom": -4.6}, {"order": "spins opposed in all of the Co1–Co2 pairs at 2.85 Å, none of the Co1–Co1 pairs at 2.88 Å and none of the Co2–Co2 pairs at 6.05 Å", "energy_meV_per_magnetic_atom": 0}, {"order": "spins opposed in none of the Co1–Co2 pairs at 2.85 Å, half of the Co1–Co1 pairs at 2.88 Å and all of the Co2–Co2 pairs at 6.05 Å", "energy_meV_per_magnetic_atom": 13.0}]}, "structure": {"cell": {"a": 2.878, "c": 11.741}, "sites": [["Co", "1a", 0, 0, 0], ["Co", "2g", 0, 0, 0.2423], ["Pd", "1b", 0, 0, 0.5], ["Al", "2h", 0.5, 0.5, 0.1196], ["Al", "2h", 0.5, 0.5, 0.3577]], "relaxed_in": "r²SCAN", "starting_structure": "a calculated one from the Alexandria database"}, "ground_state": {"method": "r²SCAN", "program": "dft", "energy_above_hull_meV_per_atom": 21}, "notes_on_the_results": {"notes": ["By their coarse meshes of k-points, the list's energies can be several meV off.", "Spins are parallel out to 2.85 Å, and opposed in half of the Co1–Co1 pairs at 2.88 Å and in half of the Co2–Co2 pairs at 2.88 Å. The spins form alternating (100) layers, 2.9 Å apart.", "This is the lowest state found from 23 collinear starts. The list's distances and energies, per Co, are from rougher runs with fewer k-points, on one structure close to the final one. With the two compared states relaxed and with the full k-points, this state lies 40 meV per Co below the state with weak moments. The list leaves out further states, from +25 up.", "In its magnetic order, a distortion strains the crystal by up to 1.3%, which is averaged out in the structure that is given."]}}